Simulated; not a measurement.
{"material": "amorphous Zn₅₃Sn₃₉Ga₈ oxide", "family": "amorphous oxide semiconductors", "design": {"base": "Zn", "second": "Ga", "second_percent": 8, "third": "Sn", "third_percent": 39, "fourth": null, "fourth_percent": 0}, "nominal_atomic_percent": {"Ga": 3.29, "O": 58.85, "Sn": 16.05, "Zn": 21.81}, "method": "One cell of this glass, which learned potentials quenched from the melt and DFT then relaxed. One cell's values scatter about the glass's. Springs kept the hot anions from pairing. So fast a quench leaves more disorder than a real glass has, and the composition may really crystallise or unmix. VASP then calculated the cells in r²SCAN+rVV10 at one k-point, without spin. A cell counts as relaxed if no force is over 0.15 eV/Å. A learned potential proposes how the ions follow a strain or a field, and directions in which it slides are pinned. That can leave one cell's modulus a fifth too high. The moduli are Voigt's averages, an upper bound. Neighbours are counted within 1.32 times the cation's usual distance to its three nearest anions, and their means are over the cations. The mean bond length averages each kind of bond's median. The formation energy is from the elements' crystals and molecules, whose runs had their own cutoff and k-meshes, with no correction. The electrons' responses are plain r²SCAN's. ε∞ is from our DFT code, by perturbation theory on a 3×3×3 mesh, with the cells as VASP had relaxed them. The ions' part of κ is VASP's, with Born charges from a finite field at one k-point. The spectrum is VASP's, of independent electrons on a 3×3×3 mesh, with the empty bands raised by HSE06's shift. Tauc's line is fitted where α is 30,000 to 200,000 per cm, and no gap is given where it ends well below the cells' lowest transitions. The index is at 633 nm, from our DFT code's ε∞, with that spectrum's dispersion.", "check_against_measurements": {"summary": "Against measurements on dense films and bulk glasses of oxides and oxynitrides, this method's mean error, and its root-mean-square error in a change, were: density 1% low and 5% (45 cases); Young's modulus 18% low and 21% (29 cases); index 1% high and 3% (34 cases); dielectric constant κ 3% low and 37% (76 cases); Tauc gap 13% low and 23% (31 cases, and 1 with no value). Over amorphous materials of all sorts, they were 1% high and 2% for 50 bond lengths, and 1% high and 13% for 53 coordination numbers. No formation energy or thermal conductivity was compared. Those cases had ε∞ from VASP's finite field at one k-point, so the index and κ with our DFT code's ε∞ haven't been compared with measurements.", "properties": {"density": {"bar": "met", "least_change_taken_as_resolved": "12%"}, "Young's modulus": {"bar": "missed, with an error in a change of 21% (23% among films), against a bar of 11% and 64% for predicting no change", "least_change_taken_as_resolved": "26%"}, "refractive index": {"bar": "missed, with an error in a change of 4.1% among films, against a bar of 3.5% and 19% for predicting no change", "least_change_taken_as_resolved": "7%"}, "dielectric constant κ": {"bar": "missed, with an error in a change of 37% (45% among films), against a bar of 15% and 90% for predicting no change", "least_change_taken_as_resolved": "57%"}, "mean bond length": {"bar": "missed, with an error in a change of 2.7% among films, against a bar of 2% and 22% for predicting no change", "least_change_taken_as_resolved": "4%"}, "mean coordination number": {"bar": "missed, with an error in a change of 13% (15% among films), against a bar of 10% and 69% for predicting no change", "least_change_taken_as_resolved": "17%"}}}, "atoms_in_the_cell": {"Ga": 4, "O": 60, "Sn": 16, "Zn": 22}, "density_g_per_cm3": 6.182, "youngs_modulus_gpa": 100.877, "mean_coordination": 5.095, "mean_bond_length_angstrom": 2.033, "formation_energy_ev_per_atom": -1.683, "static_dielectric_constant": 15.398, "refractive_index": 2.136, "bulk_modulus_gpa": 103.773, "shear_modulus_gpa": 37.697, "electronic_dielectric_constant": 4.312, "hse06_gap_between_levels_at_gamma_ev": 2.297, "failures": [], "structure_from_the_learned_potential": {"cubic_cell_side_angstrom": 10.739, "positions_angstrom": {"Ga": [[10.328, 6.99, 8.874], [3.85, 4.04, 8.698], [6.925, 10.299, 6.448], [3.005, 6.593, 3.062]], "O": [[1.467, 7.008, 2.019], [5.433, 3.267, 7.91], [9.059, 5.416, 1.825], [3.543, 8.983, 8.033], [9.35, 8.52, 2.112], [2.16, 5.721, 4.502], [2.479, 2.555, 10.009], [3.933, 8.177, 2.978], [7.224, 6.847, 7.19], [10.647, 10.688, 3.716], [4.6, 5.657, 7.761], [8.204, 4.316, 7.132], [3.88, 5.203, 2.137], [0.197, 0.021, 9.374], [6.481, 5.474, 1.963], [4.128, 0.928, 4.927], [2.507, 6.713, 6.783], [7.436, 10.446, 3.484], [4.64, 3.714, 5.022], [2.367, 5.201, 9.177], [1.568, 4.653, 0.779], [2.862, 10.436, 10.134], [5.171, 0.253, 7.393], [0.732, 10.0, 1.103], [7.635, 9.723, 8.078], [4.873, 6.236, 4.503], [1.474, 2.565, 4.9], [9.184, 2.543, 4.777], [6.839, 6.032, 9.873], [5.882, 9.078, 10.05], [10.131, 5.389, 9.837], [2.215, 1.733, 1.94], [6.426, 8.189, 2.018], [8.664, 9.868, 5.834], [0.166, 3.31, 7.845], [10.727, 2.448, 0.068], [5.576, 9.2, 5.535], [10.473, 1.041, 6.658], [2.383, 0.47, 7.31], [7.083, 1.45, 6.058], [3.941, 7.235, 10.712], [0.405, 9.122, 7.118], [4.728, 2.763, 2.23], [8.362, 0.134, 0.542], [2.936, 3.573, 7.075], [10.707, 3.569, 2.814], [9.156, 8.133, 9.679], [2.243, 9.185, 5.23], [5.795, 1.158, 10.097], [8.41, 1.628, 8.549], [10.219, 6.639, 7.023], [10.682, 8.086, 4.344], [7.794, 7.547, 4.321], [9.911, 5.345, 4.67], [7.199, 2.865, 2.847], [7.32, 4.892, 4.517], [1.285, 7.721, 9.39], [4.589, 4.121, 10.495], [4.955, 10.648, 1.708], [7.591, 3.215, 10.695]], "Sn": [[5.63, 4.384, 3.435], [1.646, 9.615, 8.636], [5.314, 5.873, 0.442], [0.986, 7.531, 5.893], [3.782, 10.094, 6.112], [3.144, 3.435, 1.131], [3.663, 5.252, 5.948], [8.819, 4.054, 3.421], [8.935, 2.471, 6.797], [1.478, 2.191, 6.828], [0.821, 3.952, 9.664], [1.356, 0.919, 0.21], [4.659, 10.437, 9.263], [8.479, 6.033, 5.911], [9.019, 9.308, 3.974], [5.771, 7.978, 3.952]], "Zn": [[6.516, 5.149, 7.938], [5.177, 2.189, 6.212], [8.377, 4.992, 10.706], [0.807, 4.305, 4.525], [6.721, 2.548, 9.03], [0.613, 10.403, 5.477], [9.747, 9.4, 0.335], [9.525, 10.237, 7.712], [4.587, 8.822, 1.148], [8.059, 7.037, 2.232], [7.639, 1.445, 4.168], [6.863, 10.199, 1.676], [2.052, 6.586, 0.129], [0.539, 1.739, 3.342], [0.233, 5.422, 1.949], [4.062, 0.958, 3.022], [8.997, 1.842, 10.475], [6.253, 2.281, 1.066], [7.317, 7.872, 8.897], [0.693, 8.785, 2.57], [3.343, 7.011, 8.537], [7.353, 10.583, 9.714]]}}, "structure_relaxed_by_dft": {"cubic_cell_side_angstrom": 10.713, "positions_angstrom": {"Ga": [[10.296, 6.983, 8.852], [3.841, 4.034, 8.679], [6.906, 10.272, 6.431], [2.993, 6.593, 3.069]], "O": [[1.459, 7.005, 2.02], [5.42, 3.255, 7.892], [9.043, 5.392, 1.821], [3.55, 8.969, 8.018], [9.308, 8.487, 2.094], [2.148, 5.701, 4.501], [2.495, 2.549, 9.971], [3.899, 8.198, 2.988], [7.209, 6.833, 7.171], [10.588, 10.649, 3.68], [4.602, 5.654, 7.742], [8.187, 4.295, 7.109], [3.874, 5.206, 2.145], [0.209, 0.043, 9.351], [6.48, 5.437, 1.955], [4.116, 0.924, 4.912], [2.516, 6.725, 6.773], [7.357, 10.358, 3.483], [4.621, 3.71, 5.011], [2.355, 5.204, 9.145], [1.571, 4.649, 0.782], [2.871, 10.402, 10.133], [5.164, 0.266, 7.371], [0.744, 9.988, 1.106], [7.611, 9.691, 8.058], [4.862, 6.236, 4.493], [1.476, 2.527, 4.884], [9.165, 2.507, 4.745], [6.823, 6.027, 9.845], [5.872, 9.061, 10.031], [10.096, 5.377, 9.81], [2.227, 1.733, 1.939], [6.368, 8.118, 1.976], [8.654, 9.834, 5.816], [0.167, 3.306, 7.827], [0.003, 2.447, 0.074], [5.55, 9.16, 5.541], [10.46, 1.033, 6.643], [2.399, 0.479, 7.329], [7.072, 1.448, 6.035], [3.917, 7.239, 10.679], [0.405, 9.089, 7.123], [4.722, 2.762, 2.229], [8.344, 0.14, 0.558], [2.922, 3.581, 7.046], [10.697, 3.551, 2.795], [9.125, 8.127, 9.664], [2.218, 9.18, 5.217], [5.792, 1.17, 10.069], [8.402, 1.605, 8.525], [10.19, 6.61, 7.003], [10.65, 8.051, 4.331], [7.763, 7.511, 4.3], [9.885, 5.309, 4.657], [7.193, 2.826, 2.825], [7.3, 4.855, 4.506], [1.273, 7.716, 9.388], [4.579, 4.144, 10.474], [4.94, 10.639, 1.69], [7.578, 3.208, 10.666]], "Sn": [[5.616, 4.36, 3.422], [1.653, 9.591, 8.625], [5.309, 5.9, 0.455], [0.979, 7.512, 5.887], [3.764, 10.073, 6.1], [3.15, 3.443, 1.127], [3.66, 5.255, 5.935], [8.803, 4.02, 3.401], [8.915, 2.453, 6.765], [1.483, 2.183, 6.817], [0.818, 3.953, 9.64], [1.373, 0.926, 0.208], [4.658, 10.423, 9.239], [8.45, 6.011, 5.885], [8.984, 9.264, 3.954], [5.75, 7.98, 3.933]], "Zn": [[6.511, 5.129, 7.919], [5.165, 2.187, 6.197], [8.353, 4.985, 10.684], [0.816, 4.274, 4.508], [6.725, 2.557, 9.001], [0.575, 10.379, 5.452], [9.735, 9.379, 0.338], [9.503, 10.213, 7.713], [4.504, 8.832, 1.142], [8.025, 6.997, 2.219], [7.608, 1.4, 4.135], [6.838, 10.124, 1.644], [2.035, 6.581, 0.13], [0.53, 1.719, 3.319], [0.238, 5.429, 1.96], [4.034, 0.964, 3.009], [8.985, 1.844, 10.458], [6.246, 2.241, 1.063], [7.282, 7.854, 8.885], [0.701, 8.776, 2.578], [3.369, 7.01, 8.528], [7.357, 10.566, 9.687]]}}, "run_times": ["melt and quench on the learned potential PET-MAD-S 1.6, 6 runs (97 to 102 atoms): 5,207 to 7,100 s each on 4 vCPUs (Intel Xeon).", "r²SCAN response to a field in our DFT code, 4 runs (100 to 102 atoms): 28 to 34 s each on one H100."]}